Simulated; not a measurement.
{"series": "Mo on W's site in different crystals", "what_changes": "the host, in order of its band gap", "about": "These values are gathered from the members' own records, and the series may have further members that aren't given here. A pair of members is compared in the methods that have both. The methods disagree on it if two put it in opposite orders, each by more than any stated margin, and it's otherwise too close to tell if one is within that margin. Signs are counted likewise. A percentage is null where the mean size is within the margin. Agreement between methods doesn't show that they're right.", "quantities": [{"quantity": "formation energy from the elements at 0 K, with the Fermi level in mid-gap, in eV", "methods_and_checks": ["The guest comes from its element at 0 K, and any atom that it replaces returns to its own, so no compound limits their chemical potentials. The Fermi level is in the middle of HSE06's gap, and each method has its own lowest charge there. The elements have r²SCAN's structures and magnetic orders in each method, but for weak moments and moves worth under 0.05 eV, and any change that r²SCAN found in a larger supercell is added in each. Unless it's noted otherwise, the r²SCAN and rev-vdW-DF2 values are VASP's, shifted by our DFT code's difference from it on single points in r²SCAN. The HSE06 value comes from the same code and supercells as its levels, with no dispersion forces. The rev-vdW-DF2 value comes from single points in VASP on r²SCAN's structures and spins, at each charge within 0.5 eV of the lowest in r²SCAN. HSE06's and rev-vdW-DF2's formation energies haven't been checked against measurements."], "members": [{"member": "WSe2 (P6_3/mmc)", "note": "HSE06's value rests on elemental Mo and W, and a hybrid is poorly suited to a metal with partly filled d bands.", "r²SCAN+rVV10": -0.44, "HSE06": -0.39, "rev-vdW-DF2": -0.41}, {"member": "WS2 (P6_3/mmc)", "note": "HSE06's value rests on elemental Mo and W, and a hybrid is poorly suited to a metal with partly filled d bands.", "r²SCAN+rVV10": -0.25, "HSE06": -0.21, "rev-vdW-DF2": -0.23}, {"member": "WO3 (P2_1/c)", "note": "HSE06's value rests on elemental Mo and W, and a hybrid is poorly suited to a metal with partly filled d bands. The shift of VASP's values is 0.42 eV upwards.", "r²SCAN": 1.05, "HSE06": 1.08, "rev-vdW-DF2": 0.98}], "agreement": {"margin": 0.1, "all methods": {"on_each_member's_sign": {"agree": 3, "disagree": 0}, "on_each_pair's_order": {"agree": 3, "disagree": 0}}, "rev-vdW-DF2 against HSE06": {"on_each_member's_sign": {"agree": 3, "disagree": 0}, "on_each_pair's_order": {"agree": 3, "disagree": 0}, "mean_difference": -0.0467, "mean_absolute_difference_as_percent_of_the_mean_size": 8.3, "mean_absolute_difference_in_changes_between_members_as_percent_of_their_mean_size": 5.4}, "r²SCAN+rVV10 against HSE06": {"on_each_member's_sign": {"agree": 2, "disagree": 0}, "on_each_pair's_order": {"agree": 1, "disagree": 0}, "mean_difference": -0.045, "mean_absolute_difference_as_percent_of_the_mean_size": 15.0, "mean_absolute_difference_in_changes_between_members_as_percent_of_their_mean_size": 5.6}}}]}